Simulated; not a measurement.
{"formula": "NbTe2", "space_group": "P6_3/mmc", "property": "orbital make-up of the electronic states", "method": {"name": "r²SCAN+rVV10, with Löwdin's projections of the states", "program": "our DFT code", "known_error": "In our tests on 61 crystals, our DFT code and VASP agreed within 0.05 eV on a centre and 1 point on a share nine times in ten, but another choice of orbitals often changes a share by 10 to 60% of itself, and typically moves a centre by 0.1 eV, or by 0.3 for an early metal's d and 0.7 for a metal's p."}, "notes": ["Our DFT code projects the states on free atoms' orbitals, made orthogonal by Löwdin's method, and our own script averages over energy, so counts and shares are approximate.", "A shell's centre is the mean energy of the middle 80% of its filled states, over all its element's atoms, and its marks are the means around their 10% and 90% points. Its count includes its share of the bonds, so a formally empty shell has one too.", "Energies are from the Fermi level, and states are counted down to −17 eV. A shell may have gaps between its marks, so its centre is a mean and needn't be a level. Weight in a distant band can pull a mark far out, and the centre too.", "Densities of states are of both spins, and are converged to about 5%, except beside narrow peaks and in dips. Those at the Fermi level are averaged over about 0.1 eV, so beside a steep edge they take in its tail.", "The rest of the states lies in shells that aren't named, such as most elements' outer s, or in no orbital, as between the atoms. Most metals' empty p shells aren't projected on, so their neighbours' counts and shares take in part of that weight.", "These states are calculated without spin–orbit coupling, which would split Te 5p.", "The remaining notes are on the crystal's structure and ground state.", "r²SCAN+rVV10 can give a metal moments that are too large, or that the real one lacks, and can choose the wrong order."], "caution": "The crystal's structure or ground state is in some doubt; see the notes after the results.", "structure": {"cell": {"a": 3.701, "c": 27.557}, "sites": [["Nb", "2a", 0, 0, 0], ["Nb", "2b", 0, 0, 0.25], ["Te", "4f", "1/3", "2/3", 0.0657], ["Te", "4f", "1/3", "2/3", 0.6841]], "relaxed_in": "r²SCAN+rVV10", "starting_structure": "a guess, made by putting other elements into another crystal's structure, and relaxing or resizing it with learned potentials"}, "values": {"filled_shells": {"Nb 4d": {"electrons_per_atom": 4.3, "centre_eV": -2.51, "lower_mark_eV": null, "upper_mark_eV": -0.5}, "Te 5s": {"electrons_per_atom": 1.8, "centre_eV": -11.35, "lower_mark_eV": -12.2, "upper_mark_eV": -7.6}, "Te 5p": {"electrons_per_atom": 4.2, "centre_eV": -3.01, "lower_mark_eV": -4.9, "upper_mark_eV": -1.1}}, "states_at_the_fermi_level_per_eV_per_atom": 0.64, "mean_states_per_eV_per_atom_in_ranges_from_the_fermi_level": {"−1.5 to 0 eV": 0.64, "−0.3 to 0 eV": 0.51, "0 to 0.3 eV": 0.63, "0 to 1.5 eV": 0.53}, "shares_at_the_fermi_level_percent": {"Nb 4d": 68, "Te 5p": 27, "Te 5s": 2, "the rest": 3}, "states_at_the_fermi_level_per_eV_per_atom_of_its_element": {"Nb 4d": 1.32, "Te 5s": 0.016, "Te 5p": 0.26}}, "ground_state": {"method": "r²SCAN+rVV10", "program": "our DFT code", "energy_above_hull_meV_per_atom": 16, "magnetic_order": "antiferromagnetic", "kind_of_order_is_decided_in_this_method": false}, "notes_on_the_results": {"notes": ["Part of Nb 4d lies far down, among the s bands, which pull its lower mark down to −6.8 eV, so that isn't given as a value.", "Within 1.5 eV of the Fermi level the density of states, per eV and atom and averaged over about 0.1 eV, is highest (0.97) at −1.40 eV. Within 1.5 eV of the Fermi level it is lowest (0.17) at +0.75 eV.", "The remaining notes are on the crystal's structure and ground state.", "The crystal lies 16 meV per atom above another structure of this formula, a measured one (COD 2310357) in space group C2/m.", "The magnetic order is undecided, since the lowest states are too close to rank with confidence.", "A further run with spin–orbit coupling ended with markedly other moments than the ground state's, which may or may not be the coupling's doing."]}, "run_times": {"this_property": ["Our DFT code, r²SCAN+rVV10 single point with density of states, 2 runs (12 atoms, 1,200-point k-mesh for the density of states, spin-polarised): 4.1 min (363 k-points) and 5.0 min (867 k-points) on 16 vCPUs (AMD EPYC)."]}}